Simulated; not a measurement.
{"formula": "BaSrMgAg", "space_group": "Amm2", "property": "Bader charges", "method": {"name": "r²SCAN, with Bader's analysis of the density", "program": "our DFT code", "known_error": "In our tests on over 100 crystals, our DFT code's and VASP's mean charges of an element differed by 0.01 e in the median, and by about 0.3 e at most, in perchlorates, where our DFT code's match a calculation with all the electrons."}, "notes": ["A Bader charge is not an oxidation state: in a salt it's usually smaller, and in an alloy it also counts how the atoms share the space.", "Our own script averages the atoms' charges, and gives any maximum of the density on a bond between two like atoms of a non-metal or metalloid to those atoms.", "Electrons between the atoms, as in an electride, count as an atom's unless the density has a maximum there."], "caution": "The crystal's structure or ground state is in some doubt; see the notes after the results.", "structure": {"cell": {"a": 4.868, "b": 4.825, "c": 13.087}, "sites": [["Ba", "2a", 0, 0, 0], ["Sr", "2b", 0.5, 0, 0.2844], ["Mg", "2a", 0, 0, 0.7077], ["Ag", "2b", 0.5, 0, 0.5938]], "relaxed_in": "r²SCAN", "starting_structure": "a calculated one from the Alexandria database"}, "values": {"mean_charges_e": {"Ba": 1.03, "Sr": 1.14, "Mg": -0.25, "Ag": -1.92}, "mean_basin_volumes_Å3": {"Ba": 36.9, "Sr": 28.6, "Mg": 36.7, "Ag": 51.4}}, "ground_state": {"method": "r²SCAN", "program": "our DFT code", "energy_above_hull_meV_per_atom": 51, "magnetic_order": "ferromagnetic", "kind_of_order_is_decided_in_this_method": false}, "notes_on_the_results": {"notes": ["The remaining notes are on the crystal's structure and ground state.", "The magnetic order is undecided, since no order with opposed spins was tried. DFT often gives a metal weak moments that the real one lacks, so this one's may not be real."]}, "run_times": {"this_property": ["Our DFT code, r²SCAN single point with Bader charges (4 atoms, 1,408 k-points, spin-polarised): 3.2 min on 16 vCPUs (AMD EPYC)."]}}